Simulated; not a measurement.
{"property": "capture of carriers at a defect's level", "host": "rutile SnO₂", "formula": "SnO2", "space_group": "P4_2/mnm", "defect": "Cu on a site of Sn", "symbol": "Cu_Sn", "level": "(+1/0)", "series": ["Capture at the levels of Cu_Sn in rutile SnO₂", "Capture at the (+1/0) level of Cu_Sn in rutile SnO₂, alone and with a neighbouring defect", "Capture at the (+1/0) level of defects on a site of Sn in rutile SnO₂", "Capture at the (+1/0) level of Cu on a cation's site, in several hosts"], "method": "Every value is calculated by DFT, and not measured, in our plane-wave PAW DFT code. Each is under its method's name: the screened hybrid HSE06; DD-r²SCAN, which is r²SCAN with a share of 1/ε∞ = 0.243 of unscreened exact exchange; the middle-range hybrid HISS; or plain r²SCAN, whose gap is too narrow. The cell has 120 sites, on r²SCAN's lattice, with one mean-value k-point and smooth cutoffs centred on 510 eV (HSE06 and HISS) and 540 eV (DD-r²SCAN and r²SCAN). Each charge's start came from a search of many sites, shapes and spins in r²SCAN and HSE06. HSE06 relaxed those starts. To find two states that a downhill path joins, one charge's structure is then given the other charge and relaxed. Each method relaxed both states at those spins, and followed each along the line through the minima, with closed shells kept unpolarised. Lower electronic states were searched for at both minima's structures, and not at the other points. The points take a looser SCF tolerance than the default, which moved a test's energy by under 0.2 meV. Where the carrier leaves its orbital on the defect, the difference of the two curves is extended as a straight line. Levels have Kumagai and Oba's correction (Phys. Rev. B 89, 195205), and count from that method's own band edges. The ions beyond the cell are added, as a second vibration that a point charge displaces, to the relaxation energies, Huang–Rhys factors, light, barriers and cross-sections. Cross-sections follow Alkauskas, Yan and Van de Walle (Phys. Rev. B 90, 075202), on each method's anharmonic curves. All take HSE06's electron–phonon coupling with the bands within 26 meV of the edge, uncorrected for the cell's charge, and a point charge's Sommerfeld factor at HSE06's harmonic mean mass. That analysis is by our own code. There is no spin–orbit coupling, dispersion term, vibrational entropy or narrowing of the gap by vibrations.", "lab_check": {"result": "This kind missed most of the marks that were set before it was compared with measurements. Only its levels passed. The figures are HSE06's, mostly for Si, Ge and GaN, and no gate oxide or silicon nitride was checked.", "levels": "Passed in HSE06 and DD-r²SCAN, and missed in the other two. 55 of 57 were found, and missed by 0.13 eV on average (10% of the gap), and by up to 0.67. DD-r²SCAN's missed by 0.13, HISS's by 0.18 and r²SCAN's by 0.28. Differences within a host missed by 0.14 eV, which is 90% of their mean size, though those over 0.2 eV had the right sign in 93% of pairs. The only three in oxides (Ga₂O₃ and ZnO) were all about 0.4 eV too shallow (34 to 71% of their depth). HSE06's gaps of GaN and AlN are 8% too narrow, and the other hybrids' 5 to 16% too wide. Oxides' gaps may be further off.", "relaxation_energies": "Missed. 20 were too large by 0.17 eV on average (53% of the measured mean), as an offset and not a factor, and the other hybrids' were larger still. In GaN about 0.07 eV of that comes from how the measured ones are defined. Changes within a host were good to 28%, and those over 0.1 eV had the right sign in 96% of pairs. Ten phonon energies were 37% too low, largely as they leave out the ions beyond the cell.", "light": "Missed. All 16 energies were too low, by 0.45 eV on average (17%; DD-r²SCAN's missed by 12% and HISS's by 11%) and by up to 1.3 in ZnO, though changes over 0.2 eV within a host all had the right sign. Ten widths in GaN were within 11% on average, but their order was unreliable.", "cross_sections": "Missed badly. 30 of 44 got a value. The 16 that release under three times their relaxation energy were off by a median factor of 10, and by up to 10⁵. The other 14 were off by a median factor of about 6,000, and by up to 10¹⁰ or more, nearly all too low, as were all 7 at attractive centres.", "barriers": "Missed. The cross-sections' own had a value for only 11, which missed by 0.02 eV on average, or as much as their size. Of the 16 classical barriers on the curves, 8 were under 0.1 eV, and the rest were 0.12 to 2.3 eV. So a high barrier or a small cross-section here doesn't show that the real capture is slow."}, "known_error": "A random sample, of 69 levels of 25 defects, was repeated in HSE06 in a cell about twice as large, at one k-point. In gaps over 2 eV the levels moved by 0.3% of the gap on average, the relaxation energies by 1.5% of their mean and the barriers by 5% of theirs. In narrower gaps those were 1.3%, 7% and 27%, the last mostly in a few cases. Cross-sections typically moved under twofold, but at worst by over 10⁵ (in Ge). By the later, fuller set of those repeats, about one in nine distances between the minima, and one in seven Huang–Rhys factors, moved by 10% or more. Searching 26 crossings in all coordinates changed their barriers by about 20% of their mean, and lowered 5 by over 0.1 eV. In a small cell, VASP's HSE06 repeated 172 sums of the two relaxation energies to 0.3% of their mean in the wider gaps, and to 0.5% in the narrower. In one more it ended in another electronic state, and was 55% higher. A barrier that rests on an extended curve is rough. Searching 47 defects again, with three times the random moves, found a state that was over 0.1 eV lower at 5 of their 154 stable charges (3%), all in oxides.", "definitions": "Q is the mass-weighted distance along the straight line from the higher charge's minimum (x = 0) to the lower's (x = 1). A charge's relaxation energy is its energy at the other's structure above its own minimum. Its phonon energy is from the cell's curvature along Q about that minimum, and its Huang–Rhys factor counts the phonons in its relaxation. A barrier on the curves is the least classical energy at which the two states meet, with the carrier at its band's edge. Tunnelling or a crossing off the line can make a real activation energy far lower, and a repulsive centre's field adds to it. Marcus's is (released − λ)²/4λ, for the mean relaxation energy λ, where the two are within twofold. A capture is inverted if it releases more than the final charge's relaxation energy. Light's energies are vertical ones, between the level and that band's edge. They're given where they lie in the gap and both charges keep the carrier on the defect, and don't show that it glows. A width is at half height, for a Gaussian. It takes one vibration along the line for all those in the cell, and so is narrower than they would give wherever soft and stiff ones both take part. A cross-section is for direct capture by many phonons alone, into one final structure, and is the coefficient over √(3kT/m), with the density-of-states mass. It leaves out capture through excited or hydrogen-like states, other vibrations, Auger capture and light, so a real one can be far larger. The carrier is taken to be in its band, though many oxides trap holes by themselves. A host's atom between the sites, with an empty site beside it, has sometimes just swung aside by about 1 Å, with its bonds whole. A small v is a vacancy.", "notes_with_values_in_HSE06_unless_they_name_another_method": ["Some of these results are doubtful; see the notes after them."], "band_gap_eV": {"HSE06": 2.86, "DD-r²SCAN": 3.99, "HISS": 4.05, "r²SCAN": 1.78}, "level_above_valence_band_eV": {"HSE06": 0.42, "DD-r²SCAN": 1.08, "HISS": 1.08}, "distance_between_the_minima_u½Å": {"HSE06": 3.03, "DD-r²SCAN": 3.14, "HISS": 3.21}, "longest_move_of_an_atom_Å": {"HSE06": 0.18, "DD-r²SCAN": 0.18, "HISS": 0.19}, "part_of_each_relaxation_energy_from_ions_beyond_the_cell_eV": 0.28, "states": [{"charge": 1, "net_spin_μB": 4, "structure_in_HSE06": "One Cu lies on a 6-fold site of Sn, with 6 O at 1.95 to 2.06 Å.", "relaxation_is_a_rough_one_from_an_extended_curve_in": "HSE06", "relaxation_energy_eV": {"HSE06": 0.95, "DD-r²SCAN": 1.13, "HISS": 1.21}, "phonon_energy_meV": {"HSE06": 25, "DD-r²SCAN": 26, "HISS": 27}, "Huang_Rhys_factor": {"HSE06": 30.0, "DD-r²SCAN": 36.0, "HISS": 38.0}}, {"charge": 0, "net_spin_μB": 3, "structure_in_HSE06": "One Cu lies on a 6-fold site of Sn, with 6 O at 1.95 to 2.07 Å.", "relaxation_energy_eV": {"HSE06": 1.07, "DD-r²SCAN": 1.15, "HISS": 1.15}, "phonon_energy_meV": {"HSE06": 29, "DD-r²SCAN": 30, "HISS": 29}, "Huang_Rhys_factor": {"HSE06": 31.0, "DD-r²SCAN": 33.0, "HISS": 33.0}}], "electron_capture": {"reaction": "Cu_Sn(+1) + e⁻ → Cu_Sn(0)", "centre": "attractive", "energy_released_eV": {"HSE06": 2.45, "DD-r²SCAN": 2.91, "HISS": 2.97}, "barrier_rests_on_an_extended_curve_in": "HSE06, DD-r²SCAN and HISS", "Marcus's_barrier_eV": {"HSE06": 0.51, "DD-r²SCAN": 0.69, "HISS": 0.68}, "emitted_light_eV": {"HSE06": 1.38, "DD-r²SCAN": 1.76, "HISS": 1.82}, "its_width_at_0_K_eV": {"HSE06": 0.48, "DD-r²SCAN": 0.49, "HISS": 0.47}, "no_cross_section": "No usable electron–phonon coupling was obtained."}, "hole_capture": {"reaction": "Cu_Sn(0) + h⁺ → Cu_Sn(+1)", "centre": "neutral", "energy_released_eV": {"HSE06": 0.42, "DD-r²SCAN": 1.08, "HISS": 1.08}, "barrier_on_the_curves_eV": {"HSE06": 0.09, "DD-r²SCAN": 0.0, "HISS": 0.0}, "Marcus's_barrier_eV": {"HSE06": 0.09, "DD-r²SCAN": 0.0, "HISS": 0.0}, "absorbed_light_that_frees_the_carrier_eV": {"HSE06": 1.48, "DD-r²SCAN": 2.23, "HISS": 2.23}, "no_cross_section": "No usable electron–phonon coupling was obtained."}, "agreement_between_methods": {"the_level_lies": {"in the gap's lower half": "HSE06, DD-r²SCAN and HISS"}, "the_lower_barrier_on_the_curves_is": {"the hole's": "HSE06, DD-r²SCAN and HISS"}, "the_electron's_capture_is": {"inverted": "HSE06, DD-r²SCAN and HISS"}, "the_hole's_capture_is": {"not inverted": "HSE06, DD-r²SCAN and HISS"}, "range_of_λ_among_the_hybrids_as_percent_of_its_mean": 15}, "atoms_in_HSE06": {"orbital_that_takes_the_carrier": "By Löwdin's projections at x = 0.5 and one k-point, which can make like atoms differ, it has 79% on O5 (mostly p), and 2% on the half of the atoms that is furthest from the defect.", "bonds_and_near_distances_that_change_most_Å_from_+1_to_0": ["Sn2–O5 2.228 → 2.050", "O5–Sn1 2.211 → 2.039", "Sn2–O8 2.006 → 2.096", "O1–Cu1 1.953 → 2.031", "O7–Sn1 2.021 → 2.082", "O5–Cu1 2.057 → 2.006"], "columns": "atom | place at x = 0, in Å from the defect's middle | move to x = 1, in Å | moments at x = 0 and 1, in μB | Bader charges likewise", "nearest_atoms": ["Cu1 | 0.00 0.00 0.00 | -0.05 0.05 -0.06 | 1.12 1.12 | 1.57 1.58", "O1 | 0.83 -0.82 1.57 | -0.01 0.01 -0.01 | 0.17 0.12 | -1.21 -1.23", "O2 | 0.83 -0.82 -1.57 | -0.01 0.01 -0.01 | 0.17 0.17 | -1.21 -1.21", "O3 | -1.52 -1.30 0.00 | -0.01 -0.01 0.01 | 0.18 0.14 | -1.21 -1.22", "O4 | 1.28 1.54 0.00 | 0.03 -0.01 0.01 | 0.18 0.14 | -1.21 -1.22", "O5 | -0.99 1.00 -1.50 | 0.00 0.00 -0.06 | 0.94 0.15 | -0.70 -1.22", "O6 | -0.99 1.00 1.50 | -0.01 0.01 0.00 | 0.94 0.93 | -0.70 -0.71", "Sn1 | -0.01 0.02 -3.22 | -0.09 0.09 0.06 | 0.01 0.01 | 2.62 2.63", "Sn2 | -2.56 2.57 -1.59 | 0.12 -0.12 0.00 | 0.01 0.01 | 2.62 2.62", "O7 | 0.85 -0.85 -4.83 | -0.03 0.03 0.05 | 0.00 0.00 | -1.31 -1.32", "O8 | -3.99 3.99 -1.59 | 0.06 -0.06 0.00 | 0.00 0.00 | -1.32 -1.31"]}, "curves_in_HSE06": {"columns": "x | Q in u½Å | the cell's energy in eV above its own minimum, of Cu_Sn(+1) | of Cu_Sn(0). Brackets mark a point that the curve leaves out, as one charge's electrons are changing their state there or before it, and a dash one that wasn't obtained.", "points": ["-2.00 | -6.07 | 2.596 | –", "-1.45 | -4.41 | 1.393 | –", "-0.94 | -2.84 | 0.592 | (1.625)", "-0.45 | -1.35 | 0.137 | 1.535", "0.00 | 0.00 | 0.000 | 0.787", "0.25 | 0.76 | 0.044 | 0.461", "0.50 | 1.52 | 0.176 | 0.213", "0.75 | 2.28 | 0.385 | 0.056", "1.00 | 3.03 | (0.524) | 0.000", "1.40 | 4.25 | (0.711) | 0.160", "1.77 | 5.36 | (1.169) | 0.625", "2.12 | 6.43 | (1.954) | 1.427", "2.47 | 7.49 | (3.139) | 2.633"]}, "host_crystal": {"primitive_cell_Å": ["0.0000 0.0000 3.2007", "4.7596 0.0000 0.0000", "0.0000 4.7596 0.0000"], "supercell_matrix": [[-2, 2, -1], [2, -1, -2], [-2, -2, 1]], "nearest_image_Å": 12.4, "means_over_directions_in_r²SCAN": {"optical_permittivity": 4.12, "static_permittivity": 11.2, "mean_longitudinal_optical_phonon_meV": 79}, "masses_of_one_band_and_valley_in_HSE06": {"electron": {"density_of_states": 0.23, "harmonic_mean": 0.23}, "hole": {"density_of_states": 1.4, "harmonic_mean": 1.4}}}, "notes_on_the_results": {"notes_with_values_in_HSE06_unless_they_name_another_method": ["This Cu_Sn(0) lies 0.03 eV above the lowest that was found at that charge. The level between the two charges' lowest states is at 0.39 eV from the valence band's edge.", "In the search for starts Cu_Sn(0) had another spin within 0.1 eV, so its spin is undecided.", "In HISS a second electron changes its orbital between the two states, so a real capture probably passes through an excited state.", "In r²SCAN a carrier spread over the cell on relaxing, so there are no values."]}, "run_times": ["HSE06 relaxation and search for lower electronic states in our DFT code, 3 runs (120 atoms): 21 to 27 s each on one H100.", "HSE06 in our DFT code: both charges' relaxations, the points of both curves, and the searches for lower electronic states (120 atoms): 180 s on one H100.", "HSE06 relaxation of the perfect supercell, and band edges in the primitive cell, in our DFT code (120 atoms): 16 s on one H200.", "HSE06 electron–phonon couplings with the band edges in our DFT code (120 atoms): 71 s on one H100.", "DD-r²SCAN in our DFT code: both charges' relaxations, the points of both curves, and the searches for lower electronic states (120 atoms): 273 s on one H100.", "DD-r²SCAN relaxation of the perfect supercell, and band edges in the primitive cell, in our DFT code (120 atoms): 12 s on one H200.", "HISS in our DFT code: both charges' relaxations, the points of both curves, and the searches for lower electronic states (120 atoms): 235 s on one H100.", "HISS relaxation of the perfect supercell, and band edges in the primitive cell, in our DFT code (120 atoms): 22 s on one H200.", "r²SCAN in our DFT code: both charges' relaxations, the points of both curves, and the searches for lower electronic states (120 atoms): 606 s on 32 vCPUs (AMD EPYC 9755).", "r²SCAN relaxation of the perfect supercell, and band edges in the primitive cell, in our DFT code (120 atoms): 14 s on 32 vCPUs (Intel Xeon)."]}